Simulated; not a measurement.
{"formula": "V3Mn5", "space_group": "Cmmm", "property": "plasma frequency and Fermi velocity", "method": {"name": "r²SCAN", "program": "The DFT code and BoltzTraP2 26.3.1", "known_error": "In our tests on 28 metals, its plasma frequencies missed the measured ones by 13% in the median and were mostly too high, most of all in the magnets Fe and FeSn, at 1.7 and 2.6 times the measured."}, "notes": ["BoltzTraP2 interpolated the bands from 195 irreducible k-points. The sums over the Fermi surface are at 300 K, without spin–orbit coupling. The plasma frequency is Drude's, unscreened. All electrons are taken to have one mean free path λ, which isn't calculated. Correlations that make electrons heavier are left out.", "These are the figures of the magnetic order that is given, and can change much with that order.", "The remaining notes are on the crystal's structure and ground state.", "r²SCAN can give a metal moments that are too large, or that the real one lacks, and can choose the wrong order.", "r²SCAN's large moments on V or Mn made several metals' volumes over 5% too large in our tests."], "caution": "The crystal's structure or ground state is in some doubt; see the notes after the results.", "values": {"plasma_frequency_eV": 3.34, "rms_fermi_velocity_1e5_m_per_s": 4.32, "resistivity_times_mean_free_path_1e-16_ohm_m2": 20.4, "lowest_plasma_frequency_eV": 3.26, "highest_plasma_frequency_eV": 3.42, "resistivity_times_mean_free_path_along_best_axis_1e-16_ohm_m2": 20.0, "resistivity_times_mean_free_path_along_worst_axis_1e-16_ohm_m2": 20.5, "spin_polarisation_of_current_percent": 98}, "structure": {"cell": {"a": 6.096, "b": 8.533, "c": 4.259}, "sites": [["V", "2a", 0, 0, 0], ["V", "4j", 0, 0.2591, 0.5], ["Mn", "2b", 0.5, 0, 0], ["Mn", "4e", 0.25, 0.25, 0], ["Mn", "4h", 0.2398, 0, 0.5]], "relaxed_in": "r²SCAN", "starting_structure": "a calculated one from the Alexandria database"}, "ground_state": {"method": "r²SCAN", "program": "dft", "energy_above_hull_meV_per_atom": 5, "magnetic_order": "ferrimagnetic", "kind_of_order_is_decided_in_this_method": false}, "notes_on_the_results": {"notes": ["The plasma frequency is 3.42 eV along c, 3.33 along b and 3.26 along a, with a root mean square of 3.34.", "The resistivity times λ is 20.0 × 10⁻¹⁶ Ω m² along c, 20.5 along b and 20.5 along a, with a harmonic mean of 20.4.", "The mean plasma frequency is 3.32 eV for the majority spin and 0.36 eV for the minority spin, which add in squares. In these sums the two spins have 0.29 and 0.02 states per eV and atom, with root-mean-square velocities of 4.47 and 1.65 × 10⁵ m/s. With one relaxation time, the current's spin polarisation is 98%, in favour of the majority spin.", "The remaining notes are on the crystal's structure and ground state.", "The magnetic order is undecided, since the lowest states are too close to rank with confidence.", "In its magnetic order, a distortion shifts atoms by up to 0.04 Å, which is averaged out in the structure that is given."]}, "run_times": {"this_property": ["r²SCAN single point with band energies, 3 runs (16 atoms, 384 k-points, spin-polarised): from 38 s (bands at 59 k-points) to 2.0 min (bands at 320 k-points) on 16 vCPUs (Intel Xeon), summing to 3.9 min.", "BoltzTraP2, band interpolation and Boltzmann transport, 2 runs (16 atoms, 18 bands): 5 s (59 irreducible k-points) and 6 s (195 irreducible k-points) on 4 vCPUs (Intel Xeon).", "Together these used 63 vCPU-minutes."]}}